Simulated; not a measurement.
{"series": "Nb through sheets with one chalcogen vacancy in the upper face", "what_changes": "the sheet", "about": "These values are gathered from the members' own records, and the series may have further members that aren't given here. A pair of members is compared in the methods that have both. The methods disagree on it if two put it in opposite orders, each by more than any stated margin, and it's otherwise too close to tell if one is within that margin. Signs are counted likewise. A percentage is null where the mean size is within the margin. Agreement between methods doesn't show that they're right.", "quantities": [{"quantity": "the barrier for one neutral atom to pass through, from where it lands on the upper face (0 where it falls into the opening; a low one can hide a deep trap, as it leaves out the energy to get away), in eV", "methods_and_checks": ["Plane-wave PAW DFT in our DFT code, on a neutral, free-standing sheet. r²SCAN+rVV10 (in TaS₂ and NbS₂, rev-vdW-DF2) relaxed the minima and paths, which the learned potential PET-MAD-S 1.6 proposed, and the other functionals are single points at its structures. The barriers are unchecked, as we found no measured one for a metal's passage through a known opening. Against related measurements, mostly on supported sheets or bulk crystals, r²SCAN+rVV10 missed two of our marks. Taking a top under the free atom's energy plus 0.3 eV as passable, it gave 4 of 5 reported outcomes (3 of them inferred with DFT's help), but not the only one that was blocked, Au at bilayer silica. For K on graphene it gave a binding 46% (0.46 eV) stronger, and a height just over 7% lower, than those on graphite, against marks of 25% and 7%. It met our marks on 6 bond lengths in graphene's holes (1.2% off on average; 4 are EXAFS fits of N-doped carbon powders) and on adatoms' sites and magnetism (5 of 6 right, but not Co's site). The search can miss a lower path or minimum. A second one, with other random starts and twice the effort, moved 5 of 58 random cases' barriers by over 0.1 eV: one down by 0.4 eV (53%), and four up by 8 to 14%. Another learned potential led DFT to a barrier over 0.1 eV lower in 2 of 27 (by 4 to 5%), and to such a deeper minimum in 1 of 28 (by 7% of its binding). Cells about twice as large moved 10 barriers by 0.05 eV on average (1.5% of their mean, but 45% of the smallest), and their binding energies by up to 7%, though the cases that depend most on the k-mesh weren't among them. In 4 cases VASP, on the same structures, differed by up to 0.02 eV in the barrier (at most 8%) and up to 0.13 eV in the binding energy (29% of that one)."], "members": [{"member": "monolayer 1H-MoSe₂", "note": "On the way from below the atom meets a trap, out of which it has to climb about 2.2 eV in r²SCAN+rVV10, more than the barrier from that side. The highest hop stays outside the sheet, on one face, so the crossing itself is easier than the barrier. In r²SCAN+rVV10 the cell's moment is 1 μB at the upper landing and 5 at the top, so the barrier assumes that the spin changes freely on the way.", "r²SCAN+rVV10": 3.68, "HSE06+rVV10": 3.74, "rev-vdW-DF2": 3.9, "RPBE": 3.64}, {"member": "monolayer 1H-MoS₂", "note": "On the way from below the atom meets a trap, out of which it has to climb about 2.4 eV in r²SCAN+rVV10, more than the barrier from that side.", "r²SCAN+rVV10": 4.39, "HSE06+rVV10": 4.28, "rev-vdW-DF2": 4.18, "RPBE": 4.22}, {"member": "monolayer 1H-MoTe₂", "note": "On the way from below the atom meets a trap, out of which it has to climb about 2.3 eV in r²SCAN+rVV10, more than the barrier from that side. A negative barrier means that those single points put the top's structure under the landing's, so that they show no barrier at that structure. In r²SCAN+rVV10 the cell's moment is 1 μB at the upper landing and 3 at the top, so the barrier assumes that the spin changes freely on the way. In r²SCAN+rVV10 the opening holds the atom 4.0 eV more tightly than the perfect sheet does, so getting away costs more than passing. The top is a crossing of two electronic states, and not a smooth saddle. Other functionals would put that crossing elsewhere, so their single points there are probably too low.", "r²SCAN+rVV10": 3.66, "HSE06+rVV10": 3.34, "rev-vdW-DF2": 4.33, "RPBE": 3.86}, {"member": "monolayer 1H-NbS₂", "note": "A trap lies on the path, out of which the atom has to climb about 1.7 eV in rev-vdW-DF2, more than the barrier from above.", "rev-vdW-DF2": 1.44, "r²SCAN+rVV10": 1.54, "RPBE": 1.25}, {"member": "monolayer 1H-TaS₂", "note": "On the way from below the atom meets a trap, out of which it has to climb about 2.3 eV in rev-vdW-DF2, more than the barrier from that side.", "rev-vdW-DF2": 2.16, "r²SCAN+rVV10": 2.21, "RPBE": 2.26}, {"member": "monolayer 1H-WSe₂", "note": "On the way from below the atom meets a trap, out of which it has to climb about 2.0 eV in r²SCAN+rVV10, more than the barrier from that side. In r²SCAN+rVV10 the cell's moment is 1 μB at the upper landing and 3 at the top, so the barrier assumes that the spin changes freely on the way. The top is a crossing of two electronic states, and not a smooth saddle. Other functionals would put that crossing elsewhere, so their single points there are probably too low.", "r²SCAN+rVV10": 4.03, "HSE06+rVV10": 4.11, "rev-vdW-DF2": 3.95, "RPBE": 3.76}, {"member": "monolayer 1H-WS₂", "note": "On the way from below the atom meets a trap, out of which it has to climb about 3.0 eV in r²SCAN+rVV10, more than the barrier from that side.", "r²SCAN+rVV10": 4.73, "HSE06+rVV10": 4.96, "rev-vdW-DF2": 4.34, "RPBE": 4.32}, {"member": "monolayer 1T-HfSe₂", "note": "The finer k-mesh moved r²SCAN+rVV10's barrier from 1.64 to 2.06 eV, so it probably depends on the cell's size too.", "r²SCAN+rVV10": 2.06, "HSE06+rVV10": 2.16, "rev-vdW-DF2": 1.51, "RPBE": 1.7}, {"member": "monolayer 1T-HfS₂", "r²SCAN+rVV10": 2.39, "HSE06+rVV10": 2.35, "rev-vdW-DF2": 1.93, "RPBE": 2.12}, {"member": "monolayer 1T-PtSe₂", "note": "On the way from below the atom meets a trap, out of which it has to climb about 1.2 eV in r²SCAN+rVV10, more than the barrier from that side. In r²SCAN+rVV10 the cell's moment is 1 μB at the upper landing and 5 at the top, so the barrier assumes that the spin changes freely on the way.", "r²SCAN+rVV10": 3.23, "HSE06+rVV10": 3.29, "rev-vdW-DF2": 2.87, "RPBE": 2.66}, {"member": "monolayer 1T-PtS₂", "note": "A trap lies on the path, out of which the atom has to climb about 3.2 eV in r²SCAN+rVV10, more than the barrier from above. On the way from below the atom meets a trap, out of which it has to climb about 3.1 eV in r²SCAN+rVV10, more than the barrier from that side. In r²SCAN+rVV10 the cell's moment is 1 μB at the upper landing and 3 at the top, so the barrier assumes that the spin changes freely on the way.", "r²SCAN+rVV10": 1.15, "HSE06+rVV10": 1.34, "rev-vdW-DF2": 0.86, "RPBE": 0.6}, {"member": "monolayer 1T-SnS₂", "note": "A trap lies on the path, out of which the atom has to climb about 2.9 eV in r²SCAN+rVV10, more than the barrier from above. On the way from below the atom meets a trap, out of which it has to climb about 2.9 eV in r²SCAN+rVV10, more than the barrier from that side. The finer k-mesh moved r²SCAN+rVV10's barrier from 0.22 to 0.29 eV, so it probably depends on the cell's size too.", "r²SCAN+rVV10": 0.29, "HSE06+rVV10": 0.24, "rev-vdW-DF2": 0.3, "RPBE": 0.33}, {"member": "monolayer 1T-TiS₂", "note": "A trap lies on the path, out of which the atom has to climb about 1.7 eV in r²SCAN+rVV10, more than the barrier from above. In r²SCAN+rVV10 the cell's moment is 1 μB at the upper landing and 3 at the top, so the barrier assumes that the spin changes freely on the way.", "r²SCAN+rVV10": 0.63, "HSE06+rVV10": 0.41, "rev-vdW-DF2": 0.55, "RPBE": 0.56}, {"member": "monolayer 1T-ZrS₂", "r²SCAN+rVV10": 1.52, "HSE06+rVV10": 1.47, "rev-vdW-DF2": 1.17, "RPBE": 1.13}, {"member": "monolayer GaS", "note": "A trap lies on the path, out of which the atom has to climb about 2.9 eV in r²SCAN+rVV10, more than the barrier from above. On the way from below the atom meets a trap, out of which it has to climb about 2.7 eV in r²SCAN+rVV10, more than the barrier from that side. In r²SCAN+rVV10 the opening holds the atom 4.0 eV more tightly than the perfect sheet does, so getting away costs more than passing. At the landing from below the guest has pulled one of the sheet's atoms from its place, so the opening has changed.", "r²SCAN+rVV10": 1.99, "HSE06+rVV10": 1.93, "rev-vdW-DF2": 1.45, "RPBE": 1.67}, {"member": "monolayer GaSe", "note": "A trap lies on the path, out of which the atom has to climb about 3.4 eV in r²SCAN+rVV10, more than the barrier from above. On the way from below the atom meets a trap, out of which it has to climb about 2.8 eV in r²SCAN+rVV10, more than the barrier from that side. A negative barrier means that those single points put the top's structure under the landing's, so that they show no barrier at that structure. In r²SCAN+rVV10 the cell's moment is 1 μB at the upper landing and 5 at the top, so the barrier assumes that the spin changes freely on the way. In r²SCAN+rVV10 the opening holds the atom 4.5 eV more tightly than the perfect sheet does, so getting away costs more than passing.", "r²SCAN+rVV10": 2.23, "HSE06+rVV10": 2.19, "rev-vdW-DF2": 2.2, "RPBE": 2.07}, {"member": "monolayer InSe", "note": "A trap lies on the path, out of which the atom has to climb about 1.7 eV in r²SCAN+rVV10, more than the barrier from above. On the way from below the atom meets a trap, out of which it has to climb about 1.4 eV in r²SCAN+rVV10, more than the barrier from that side. The highest hop stays outside the sheet, on one face, so the crossing itself is easier than the barrier. A negative barrier means that those single points put the top's structure under the landing's, so that they show no barrier at that structure. In r²SCAN+rVV10 the cell's moment is 1 μB at the upper landing and 3 at the top, so the barrier assumes that the spin changes freely on the way.", "r²SCAN+rVV10": 1.57, "HSE06+rVV10": 1.6, "rev-vdW-DF2": 1.11, "RPBE": 0.94}], "agreement": {"margin": 0.1, "all methods": {"on_each_member's_sign": {"agree": 17, "disagree": 0}, "on_each_pair's_order": {"agree": 118, "disagree": 6, "too_close_to_tell": 12}}, "rev-vdW-DF2 against r²SCAN+rVV10": {"on_each_member's_sign": {"agree": 17, "disagree": 0}, "on_each_pair's_order": {"agree": 122, "disagree": 4, "too_close_to_tell": 10}, "mean_difference": -0.179, "mean_absolute_difference_as_percent_of_the_mean_size": 11.7, "mean_absolute_difference_in_changes_between_members_as_percent_of_their_mean_size": 22.0}, "RPBE against r²SCAN+rVV10": {"on_each_member's_sign": {"agree": 17, "disagree": 0}, "on_each_pair's_order": {"agree": 125, "disagree": 1, "too_close_to_tell": 10}, "mean_difference": -0.248, "mean_absolute_difference_as_percent_of_the_mean_size": 11.6, "mean_absolute_difference_in_changes_between_members_as_percent_of_their_mean_size": 17.8}, "HSE06+rVV10 against r²SCAN+rVV10": {"on_each_member's_sign": {"agree": 15, "disagree": 0}, "on_each_pair's_order": {"agree": 100, "disagree": 0}, "mean_difference": -0.00933, "mean_absolute_difference_as_percent_of_the_mean_size": 4.4, "mean_absolute_difference_in_changes_between_members_as_percent_of_their_mean_size": 10.0}}}, {"quantity": "the atom's binding energy in the deepest minimum that was found at the opening with the sheet's atoms in their places, from the free atom (positive where it binds), in eV", "methods_and_checks": ["Plane-wave PAW DFT in our DFT code, on a neutral, free-standing sheet. r²SCAN+rVV10 (in TaS₂ and NbS₂, rev-vdW-DF2) relaxed the minima and paths, which the learned potential PET-MAD-S 1.6 proposed, and the other functionals are single points at its structures. The barriers are unchecked, as we found no measured one for a metal's passage through a known opening. Against related measurements, mostly on supported sheets or bulk crystals, r²SCAN+rVV10 missed two of our marks. Taking a top under the free atom's energy plus 0.3 eV as passable, it gave 4 of 5 reported outcomes (3 of them inferred with DFT's help), but not the only one that was blocked, Au at bilayer silica. For K on graphene it gave a binding 46% (0.46 eV) stronger, and a height just over 7% lower, than those on graphite, against marks of 25% and 7%. It met our marks on 6 bond lengths in graphene's holes (1.2% off on average; 4 are EXAFS fits of N-doped carbon powders) and on adatoms' sites and magnetism (5 of 6 right, but not Co's site). The search can miss a lower path or minimum. A second one, with other random starts and twice the effort, moved 5 of 58 random cases' barriers by over 0.1 eV: one down by 0.4 eV (53%), and four up by 8 to 14%. Another learned potential led DFT to a barrier over 0.1 eV lower in 2 of 27 (by 4 to 5%), and to such a deeper minimum in 1 of 28 (by 7% of its binding). Cells about twice as large moved 10 barriers by 0.05 eV on average (1.5% of their mean, but 45% of the smallest), and their binding energies by up to 7%, though the cases that depend most on the k-mesh weren't among them. In 4 cases VASP, on the same structures, differed by up to 0.02 eV in the barrier (at most 8%) and up to 0.13 eV in the binding energy (29% of that one)."], "members": [{"member": "monolayer 1H-MoSe₂", "r²SCAN+rVV10": 5.56, "HSE06+rVV10": 5.82, "rev-vdW-DF2": 5.94, "RPBE": 4.89}, {"member": "monolayer 1H-MoS₂", "r²SCAN+rVV10": 5.55, "HSE06+rVV10": 5.82, "rev-vdW-DF2": 5.92, "RPBE": 4.88}, {"member": "monolayer 1H-MoTe₂", "note": "The top is a crossing of two electronic states, and not a smooth saddle. Other functionals would put that crossing elsewhere, so their single points there are probably too low.", "r²SCAN+rVV10": 6.13, "HSE06+rVV10": 6.57, "rev-vdW-DF2": 6.5, "RPBE": 5.44}, {"member": "monolayer 1H-NbS₂", "rev-vdW-DF2": 6.83, "r²SCAN+rVV10": 6.25, "RPBE": 5.89}, {"member": "monolayer 1H-TaS₂", "rev-vdW-DF2": 6.49, "r²SCAN+rVV10": 5.96, "RPBE": 5.4}, {"member": "monolayer 1H-WSe₂", "note": "The top is a crossing of two electronic states, and not a smooth saddle. Other functionals would put that crossing elsewhere, so their single points there are probably too low.", "r²SCAN+rVV10": 5.35, "HSE06+rVV10": 5.57, "rev-vdW-DF2": 5.71, "RPBE": 4.66}, {"member": "monolayer 1H-WS₂", "r²SCAN+rVV10": 5.26, "HSE06+rVV10": 5.48, "rev-vdW-DF2": 5.61, "RPBE": 4.56}, {"member": "monolayer 1T-HfSe₂", "note": "The finer k-mesh moved r²SCAN+rVV10's barrier from 1.64 to 2.06 eV, so it probably depends on the cell's size too.", "r²SCAN+rVV10": 4.65, "HSE06+rVV10": 4.86, "rev-vdW-DF2": 5.25, "RPBE": 4.37}, {"member": "monolayer 1T-HfS₂", "r²SCAN+rVV10": 5.07, "HSE06+rVV10": 5.29, "rev-vdW-DF2": 5.63, "RPBE": 4.74}, {"member": "monolayer 1T-PtSe₂", "note": "In r²SCAN+rVV10 a minimum with an atom of the sheet out of its place lies 1.25 eV deeper.", "r²SCAN+rVV10": 6.42, "HSE06+rVV10": 6.5, "rev-vdW-DF2": 6.49, "RPBE": 5.34}, {"member": "monolayer 1T-PtS₂", "note": "In r²SCAN+rVV10 a minimum with an atom of the sheet out of its place lies 1.54 eV deeper. In its deepest minimum the guest has taken the site of one Pt, which it has pushed 2.0 Å away. That minimum still counts, as that atom keeps at least half of its bonds.", "r²SCAN+rVV10": 6.54, "HSE06+rVV10": 6.51, "rev-vdW-DF2": 7.01, "RPBE": 6.02}, {"member": "monolayer 1T-SnS₂", "note": "The finer k-mesh moved r²SCAN+rVV10's barrier from 0.22 to 0.29 eV, so it probably depends on the cell's size too.", "r²SCAN+rVV10": 8.15, "HSE06+rVV10": 8.14, "rev-vdW-DF2": 8.8, "RPBE": 7.74}, {"member": "monolayer 1T-TiS₂", "note": "In r²SCAN+rVV10 a minimum with an atom of the sheet out of its place lies 0.09 eV deeper. In r²SCAN+rVV10 a minimum away from the opening lies 0.11 eV deeper.", "r²SCAN+rVV10": 5.5, "HSE06+rVV10": 5.38, "rev-vdW-DF2": 6.21, "RPBE": 5.29}, {"member": "monolayer 1T-ZrS₂", "r²SCAN+rVV10": 5.41, "HSE06+rVV10": 5.58, "rev-vdW-DF2": 5.99, "RPBE": 5.09}, {"member": "monolayer GaS", "note": "At the landing from below the guest has pulled one of the sheet's atoms from its place, so the opening has changed.", "r²SCAN+rVV10": 5.31, "HSE06+rVV10": 5.46, "rev-vdW-DF2": 5.73, "RPBE": 4.82}, {"member": "monolayer GaSe", "r²SCAN+rVV10": 5.77, "HSE06+rVV10": 5.9, "rev-vdW-DF2": 6.13, "RPBE": 5.23}, {"member": "monolayer InSe", "HSE06+rVV10": 4.28, "rev-vdW-DF2": 4.52, "RPBE": 3.57}]}]}